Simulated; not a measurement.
{"formula": "KNa2Hg4", "space_group": "I4/mmm", "property": "electric field gradients and quadrupole couplings", "method": {"name": "r²SCAN", "program": "dft", "known_error": "These runs use's own PAW data, which differ from the ground state's."}, "notes": ["The gradients are for atoms at rest. Vzz is the tensor's principal value of largest size. A coupling is the size of eQVzz/h, for the isotope's tabulated quadrupole moment Q (Stone, IAEA, INDC(NDS)-0833, 2021).", "Spin–orbit coupling is left out, which can move the gradients at and beside Hg. In our tests it moved some heavy elements' by next to nothing, and Bi's in Bi₂Se₃ by over half.", "We haven't compared a gradient at Hg with measurement, so the known error doesn't cover it."], "caution": "Some of these results are doubtful; see the notes after them.", "values": {"sites": {"K": {"Vzz_1e21_V_per_m2": 0.21, "asymmetry": 0.0, "isotope": "39K", "quadrupole_coupling_size_MHz": 0.309, "highest_NQR_line_MHz": 0.154}, "Na": {"Vzz_1e21_V_per_m2": 0.39, "asymmetry": 0.0, "isotope": "23Na", "quadrupole_coupling_size_MHz": 0.99, "highest_NQR_line_MHz": 0.495}, "Hg": {"Vzz_1e21_V_per_m2": -14.4, "asymmetry": 0.02, "Vzz_axis": "at right angles to c", "isotope": "201Hg", "quadrupole_coupling_size_MHz": 134, "highest_NQR_line_MHz": 67.3}}}, "structure": {"cell": {"a": 7.9, "c": 6.276}, "sites": [["K", "2a", 0, 0, 0], ["Na", "4d", 0, 0.5, 0.25], ["Hg", "8h", 0.3099, 0.3099, 0]], "relaxed_in": "r²SCAN", "starting_structure": "a calculated one from the Alexandria database"}, "ground_state": {"method": "r²SCAN", "program": "dft", "energy_above_hull_meV_per_atom": 0, "magnetic_order": "none"}, "notes_on_the_results": {"notes": ["Among the atoms of Hg, Vzz lies along 2 different directions.", "At K and Na, a coarser mesh of k-points may change the gradient by up to a quarter, or by 0.04 × 10²¹ V/m² where it is small."]}, "run_times": {"this_property": ["r²SCAN single point with electric field gradients (7 atoms, 13×13×13 k-mesh): 67 s on 4 vCPUs (Intel Xeon).", "r²SCAN single point with electric field gradients on a coarser k-mesh as a check (7 atoms, 10×10×10 k-mesh): 46 s on 4 vCPUs (Intel Xeon).", "Together these used 7.5 vCPU-minutes."]}}